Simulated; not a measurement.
{"formula": "Zn2SnO4", "space_group": "P4_122", "property": "a dopant's or impurity's charge states, levels and formation energy", "of": {"defect": "Fe on Sn's site"}, "series": ["Guests on Sn's site in Zn2SnO4 (P4_122)", "Fe on Sn's site in different crystals"], "results": {"r²SCAN": {"method": {"name": "r²SCAN supercell at one k-point, searched from several starting structures in PBEsol, corrected for its size, and set against HSE06's band edges", "program": "VASP 6.6.1 for the supercells and the alignment of the band edges, and our DFT code for the host's permittivities, gap in HSE06 and competing phases, with our own scripts for the search, the relaxations and the size correction", "known_error": "As it's run here, against 45 measured levels of 3d metals on a site (19 in Si or Ge), this method was 0.21 eV off on average, or 17% of the gap (101% at worst), and mostly too high, where guessing mid-gap is 24% off. Any that it didn't find in the gap (8) count as at its edge. That missed our pass mark, since it often mistook the change from one guest to another. As it's run here, 30 levels of 3d metals were 0.19 eV from measured ones on average, or 22% of their mean depth, and mostly too high. Any that it didn't find in the gap (1) count as at its edge. The tests of the method as it's run here weren't blind: the calculation, and our rules for which values count, were refined after results on those cases had been seen, though nothing was fitted to them. With earlier builds and no larger supercell, a blind test passed our mark on 28 levels of Ti to Cu, nearly all in tetrahedral semiconductors, whose depths were 0.18 eV from measured ones on average (21% of the mean depth), though both in gaps of over 3.5 eV were 0.8 eV too high. Formation energies were checked only for 8 interstitial 3d metals in Si, and were 0.43 eV (16%) from measured ones on average, and mostly too low.", "formation_energies": "They are VASP's, and aren't shifted to our DFT code's, since no repeat in that code gave one. Only one of the host's elements is set by our DFT code's formation energy of the host. VASP's PAW files here are lighter, and on 247 binary compounds such files' formation energies differed from our DFT code's by 2% on average, but by up to 0.6 eV an ion in oxides."}, "values": {"stable_charges": null, "transition_levels": null, "formation_energy_with_fermi_level_at_valence_band_top_eV": null, "formation_energy_with_fermi_level_in_mid_gap_eV": null}}, "HSE06": {"method": {"name": "HSE06 supercell at one k-point, with the atoms relaxed from where r²SCAN left them after a search in PBEsol, and also from where the other hybrid did, and corrected for its size", "program": "Our DFT code, after the semilocal runs in VASP 6.6.1, with our own scripts for the search, the relaxations and the size correction", "known_error": "As it's run here, against 45 measured levels of 3d metals on a site (19 in Si or Ge), this method was 0.18 eV off on average, or 16% of the gap (101% at worst), where guessing mid-gap is 24% off. Any that it didn't find in the gap (7) count as at its edge. That missed our pass mark, since it often mistook the change from one guest to another. As it's run here, 30 levels of 3d metals were 0.18 eV from measured ones on average, or 21% of their mean depth. Any that it didn't find in the gap (5) count as at its edge. The tests of the method as it's run here weren't blind: the calculation, and our rules for which values count, were refined after results on those cases had been seen, though nothing was fitted to them."}, "values": {"stable_charges": null, "transition_levels": null}}, "DD-RSH-CAM": {"method": {"name": "DD-RSH-CAM supercell at one k-point, with the atoms relaxed from where r²SCAN left them after a search in PBEsol, and also from where the other hybrid did, and corrected for its size", "program": "Our DFT code, after the semilocal runs in VASP 6.6.1, with our own scripts for the search, the relaxations and the size correction", "known_error": "As it's run here, against 42 measured levels of 3d metals on a site (19 in Si or Ge), this method was 0.23 eV off on average, or 19% of the gap (89% at worst), where guessing mid-gap is 24% off. Any that it didn't find in the gap (7) count as at its edge. That missed our pass mark, since it often mistook the change from one guest to another. It gave no value for 3 more. As it's run here, 27 levels of 3d metals were 0.44 eV from measured ones on average, or 51% of their mean depth. We count that as a miss. Any that it didn't find in the gap (7) count as at its edge. It gave no value for 3 more, which may be the harder ones. The tests of the method as it's run here weren't blind: the calculation, and our rules for which values count, were refined after results on those cases had been seen, though nothing was fitted to them."}, "values": {"stable_charges": null, "transition_levels": null}}}, "explaining_quantities": {"about": "These are for the first supercell, and the charges that came out stable, except those whose energy is only an estimate. Each functional relaxes from the last one's structure, and stops once it's predicted to gain under 8 meV more (16 in r²SCAN, after its first step), so distances may be a few hundredths of an Å off its own minimum, or still the last one's. One k-point can split bonds that should be equal, by as much as 6% for a soft centre in a narrow gap, and so a splitting of that size doesn't show a real distortion. A guest's move off its site may be false too. Orbitals are Kohn–Sham ones at the supercell's one k-point, which misses the band edges, and count from that functional's own valence-band top with no correction for the cell's charge, so they aren't transition levels. The nearest atoms needn't all be bonded.", "host_band_edges_on_r²SCAN's_structure_with_the_mean_potentials_aligned": {"r²SCAN": {"valence_band_top_eV": 0.0, "conduction_band_bottom_eV": 2.01}, "HSE06": {"valence_band_top_eV": -0.96, "conduction_band_bottom_eV": 2.31}}, "r²SCAN": {"moments_and_shares": "within VASP's atomic spheres", "nearest_atoms_of_the_replaced_atom_Å": {"O": [2.04, 2.04, 2.08, 2.08, 2.11, 2.11]}, "by_charge": {"+1": {"is_settled": false, "nearest_atoms_Å": {"O": [1.83, 1.83, 1.91, 1.91, 1.96, 1.97]}, "guest_off_its_site_Å": 0.02, "largest_move_of_a_host_atom_Å": 0.23, "the_cell's_moment_μB": 3, "moment_on_the_guest_μB": 2.59, "highest_filled_orbital": {"eV": -0.07, "percent_on_the_guest": 0}, "lowest_empty_orbital": {"eV": 0.86, "percent_on_the_guest": 77}}, "0": {"is_settled": false, "nearest_atoms_Å": {"O": [1.85, 1.85, 1.99, 1.99, 2.1, 2.1]}, "guest_off_its_site_Å": 0.01, "largest_move_of_a_host_atom_Å": 0.19, "the_cell's_moment_μB": 4, "moment_on_the_guest_μB": 3.44, "highest_filled_orbital": {"eV": 0.45, "percent_on_the_guest": 31}, "lowest_empty_orbital": {"eV": 1.17, "percent_on_the_guest": 43}}, "-1": {"is_settled": false, "nearest_atoms_Å": {"O": [1.95, 1.96, 2.05, 2.06, 2.15, 2.16]}, "guest_off_its_site_Å": 0.07, "largest_move_of_a_host_atom_Å": 0.09, "the_cell's_moment_μB": 5, "moment_on_the_guest_μB": 4.12, "highest_filled_orbital": {"eV": 0.71, "percent_on_the_guest": 31}, "lowest_empty_orbital": {"eV": 2.63, "percent_on_the_guest": 90}}}}, "HSE06": {"moments_and_shares": "Hirshfeld's and Voronoi's, in our DFT code", "nearest_atoms_of_the_replaced_atom_Å": {"O": [2.03, 2.03, 2.07, 2.07, 2.1, 2.1]}, "by_charge": {"+2": {"is_settled": false, "nearest_atoms_Å": {"O": [1.9, 1.9, 2.0, 2.0, 2.16, 2.17]}, "guest_off_its_site_Å": 0.38, "largest_move_of_a_host_atom_Å": 0.91, "the_cell's_moment_μB": 4, "moment_on_the_guest_μB": 4.16, "highest_filled_orbital": {"eV": -0.03, "percent_on_the_guest": 1}, "lowest_empty_orbital": {"eV": 2.14, "percent_on_the_guest": 0}}, "+1": {"is_settled": false, "nearest_atoms_Å": {"O": [1.81, 1.81, 1.89, 1.89, 1.95, 1.95]}, "guest_off_its_site_Å": 0.01, "largest_move_of_a_host_atom_Å": 0.23, "the_cell's_moment_μB": 3, "moment_on_the_guest_μB": 2.92, "highest_filled_orbital": {"eV": -0.05, "percent_on_the_guest": 0}, "lowest_empty_orbital": {"eV": 2.17}}, "0": {"is_settled": false, "nearest_atoms_Å": {"O": [1.84, 1.84, 1.97, 1.97, 2.09, 2.08]}, "guest_off_its_site_Å": 0.01, "largest_move_of_a_host_atom_Å": 0.19, "the_cell's_moment_μB": 4, "moment_on_the_guest_μB": 3.58, "highest_filled_orbital": {"eV": 0.32}, "lowest_empty_orbital": {"eV": 2.31}}, "-1": {"is_settled": false, "nearest_atoms_Å": {"O": [1.96, 1.96, 2.05, 2.05, 2.14, 2.14]}, "guest_off_its_site_Å": 0.06, "largest_move_of_a_host_atom_Å": 0.08, "the_cell's_moment_μB": 5, "moment_on_the_guest_μB": 4.22, "highest_filled_orbital": {"eV": 0.58}, "lowest_empty_orbital": {"eV": 4.12, "percent_on_the_guest": 0}}}}, "DD-RSH-CAM": {"moments_and_shares": "Hirshfeld's and Voronoi's, in our DFT code", "nearest_atoms_of_the_replaced_atom_Å": {"O": [2.01, 2.02, 2.06, 2.06, 2.09, 2.09]}, "by_charge": {"+4": {"is_settled": false, "nearest_atoms_Å": {"O": [1.98, 1.98, 1.99, 1.99, 2.11, 2.11]}, "guest_off_its_site_Å": 0.19, "largest_move_of_a_host_atom_Å": 0.26, "the_cell's_moment_μB": 8, "moment_on_the_guest_μB": 4.43, "highest_filled_orbital": {"eV": 0.27, "percent_on_the_guest": 0}, "lowest_empty_orbital": {"eV": 3.91, "percent_on_the_guest": 0}}, "+2": {"is_settled": false, "nearest_atoms_Å": {"O": [1.9, 1.9, 1.99, 1.99, 2.15, 2.15]}, "guest_off_its_site_Å": 0.37, "largest_move_of_a_host_atom_Å": 0.91, "the_cell's_moment_μB": 4, "moment_on_the_guest_μB": 4.37, "highest_filled_orbital": {"eV": -0.04, "percent_on_the_guest": 0}, "lowest_empty_orbital": {"eV": 4.2, "percent_on_the_guest": 0}}, "0": {"is_settled": false, "nearest_atoms_Å": {"O": [1.95, 2.0, 2.02, 2.02, 2.06, 2.12]}, "guest_off_its_site_Å": 0.12, "largest_move_of_a_host_atom_Å": 0.22, "the_cell's_moment_μB": 6, "moment_on_the_guest_μB": 4.42, "highest_filled_orbital": {"eV": 0.14, "percent_on_the_guest": 7}, "lowest_empty_orbital": {"eV": 4.03, "percent_on_the_guest": 3}}, "-1": {"is_settled": false, "nearest_atoms_Å": {"O": [1.96, 1.97, 2.04, 2.04, 2.12, 2.12]}, "guest_off_its_site_Å": 0.04, "largest_move_of_a_host_atom_Å": 0.07, "the_cell's_moment_μB": 5, "moment_on_the_guest_μB": 4.42, "highest_filled_orbital": {"eV": 0.38, "percent_on_the_guest": 6}, "lowest_empty_orbital": {"eV": 5.61, "percent_on_the_guest": 0}}}}}, "structure": {"host": {"relaxed_in": "r²SCAN", "relaxed_by": "our DFT code", "cell": {"a": 6.133, "c": 8.615}, "sites": [["Zn", "4a", 0, 0.225, 0], ["Zn", "4c", 0.2538, 0.2538, 0.375], ["Sn", "4b", 0.5, 0.2339, 0], ["O", "8d", 0.0103, 0.2554, 0.7561], ["O", "8d", 0.2574, 0.4776, 0.9901]], "starting_structure": "a calculated one from the Alexandria database"}, "defect_in_r²SCAN": {"supercell_vectors_Å": [[6.133, 6.133, -8.615], [6.133, -6.133, -8.615], [-6.133, 6.133, -8.615]], "the_16_nearest_atoms_from_the_guest_by_charge_Å": {"+1, not settled": [["O", 1.33, -1.26, -0.01], ["O", -1.33, -1.26, 0.01], ["O", 0.07, 0.12, 1.9], ["O", -0.07, 0.11, -1.91], ["O", -1.37, 1.4, -0.04], ["O", 1.38, 1.4, 0.04], ["Zn", 3.04, -0.05, -0.03], ["Zn", -3.04, -0.05, 0.03], ["Zn", 1.64, -1.45, 2.14], ["Zn", -1.64, -1.45, -2.14], ["Sn", -1.59, 1.61, -2.11], ["Sn", 1.59, 1.61, 2.11], ["Zn", 1.48, -2.99, -1.08], ["Zn", -1.48, -2.99, 1.08], ["Zn", 1.52, 0.11, -3.21], ["Zn", -1.53, 0.11, 3.21]], "0, not settled": [["O", -1.34, -1.27, 0.0], ["O", 1.35, -1.26, 0.0], ["O", -1.39, 1.42, -0.06], ["O", 1.39, 1.42, 0.06], ["O", 0.13, 0.14, 2.09], ["O", -0.13, 0.14, -2.09], ["Zn", -3.02, -0.03, 0.01], ["Zn", 3.03, -0.03, -0.02], ["Zn", -1.61, -1.4, -2.16], ["Zn", 1.61, -1.4, 2.16], ["Sn", 1.58, 1.62, 2.14], ["Sn", -1.58, 1.62, -2.14], ["Zn", 1.48, -2.96, -1.07], ["Zn", -1.48, -2.96, 1.07], ["Zn", 1.49, 0.13, -3.22], ["Zn", -1.5, 0.13, 3.22]], "-1, not settled": [["O", -1.46, -1.3, -0.03], ["O", 1.46, -1.3, 0.03], ["O", 0.14, 0.2, 2.04], ["O", -0.13, 0.2, -2.04], ["O", -1.49, 1.55, -0.07], ["O", 1.5, 1.55, 0.07], ["Zn", -1.63, -1.36, -2.11], ["Zn", 2.99, 0.03, -0.04], ["Zn", -2.99, 0.02, 0.03], ["Zn", 1.64, -1.36, 2.1], ["Sn", -1.59, 1.68, -2.11], ["Sn", 1.6, 1.68, 2.1], ["Zn", -1.5, -2.9, 1.06], ["Zn", 1.51, -2.9, -1.07], ["Zn", -1.47, 0.19, 3.19], ["Zn", 1.47, 0.19, -3.19]]}}}, "notes": {"on all the methods": ["Charges from +4 to −4 were calculated, in a supercell of 112 atoms whose images lie 12.2 Å apart. There, at one mean-value k-point, away from Γ, VASP relaxed 77 defect structures with PBEsol, and then, with r²SCAN, the best at each charge that the defect held. A relaxation stops, often at its first step in the second functional, once it is predicted to gain under 4 meV more in the first or 8 meV in the second (16 after its first step), and that gain is counted. One that runs out of steps may have up to 50 meV left. The size correction (after Kumagai and Oba) uses a static permittivity of 10.9.", "Only the nearest neighbours are listed, so longer bonds may be left out.", "Every value leaves out spin–orbit coupling, which in r²SCAN hardly changes the host's gap.", "The host was relaxed with its symmetry kept. On a coarser k-mesh that both codes took, VASP's gap with the supercell's PAW files differs from our DFT code's in HSE06 by −0.052 eV (−1.6%), and in DD-RSH-CAM by −0.070 eV (−1.5%). The conduction-band bottom is set by our DFT code's gap, so depths below it from VASP's cells would change by as much against VASP's own.", "DD-RSH-CAM's share of exact exchange comes from the electronic permittivity in r²SCAN, and wasn't made self-consistent. Fitted to the screening in the random-phase approximation on r²SCAN's bands, its inverse range is 1.46 Å⁻¹.", "The search can miss a lower structure. In the quickest 59 settled defects of a random sample, twelve further random starting structures at each charge that they held lowered the least energy at some Fermi level by over 0.1 eV in 8, in r²SCAN's first supercell, and by up to 1.3 eV (26% of that gap). This record's search had no such random structures.", "To scale any error here, 0.1 eV is 3.1% of this crystal's gap in HSE06. The tests and other runs of ours that the methods' notes cite mostly used earlier builds of the programs."], "on r²SCAN": ["At a charge of +4 and +3, HSE06's search found another spin lower, by up to 2.51 eV. That may not have been run or counted in r²SCAN, so its energy there may be too high, and a level wrong or missing.", "The band edges are HSE06's, by our DFT code, 3.3 eV apart, with the top placed by VASP. Aligned by the mean electrostatic potential, HSE06's valence-band top lies 0.96 eV below r²SCAN's, and its conduction-band bottom 0.30 eV above r²SCAN's, whose gap is 2.01 eV with the supercell's settings. Unless it is said below, a deep level stays put while those edges move, so its depth changes by that edge's shift.", "The defect's levels aren't settled, since at a charge of −2 a run didn't finish or didn't settle.", "The study goes on without counting those runs of the defect, so none of the numbers below is settled. That leaves no calculated state at a charge of −2, though one there may be stable. It may lie far lower, so any formation energy below may be far too high, and any charge beyond those that were calculated is a guess. As the Fermi level rises through the gap, the defect's charge goes from +1 to 0, then −1. (+1/0) lies 1.52 eV above the valence-band top and 1.75 eV below the conduction-band bottom. (0/−1) lies 1.97 eV above the valence-band top and 1.30 eV below the conduction-band bottom.", "At a charge of −1, with five unpaired electrons and 85% of the atoms' spin on one Fe, it has 6 O at 1.95 to 2.16 Å, where Sn had 6 O at 2.03 to 2.11 Å. At a charge of 0, with four unpaired electrons and 88% of the atoms' spin on one Fe, it has 6 O at 1.85 to 2.10 Å, where Sn had 6 O at 2.03 to 2.11 Å. At a charge of +1, with three unpaired electrons and 85% of the atoms' spin on one Fe, it has 6 O at 1.83 to 1.97 Å, where Sn had 6 O at 2.03 to 2.11 Å.", "Formation energy, not settled: 0.97 eV with the Fermi level in mid-gap (−0.56 eV at the valence-band top and −0.33 eV at the conduction-band bottom), under the conditions of growth that favour the defect most, with chemical potentials, counted from the elements at 0 K, of −2.59 eV for Fe and −3.41 eV for Sn, in equilibrium with O₂ gas at 1000 K and 1 bar, solid Fe₂O₃ from the Materials Project and solid SnO₂ from the Materials Project. Where the energy is below zero, the defect would form until it had moved the Fermi level. These energies put the crystal 7 meV per atom above its competing phases of other formulas, which is within the functional's error, so it is taken as level with them, which narrows the chemical potentials' range or fixes them.", "At a charge of +1 the defect can capture an electron from the conduction-band bottom, which frees 1.75 eV. Its luminescence isn't settled, since its levels aren't, so these numbers are only for information. The atoms then move, by 1.8 amu^½ Å in mass-weighted distance, and give 0.91 eV to phonons, so the emission peaks at 0.84 eV. Of that relaxation, 0.27 eV is the correction for the cell's size, mostly for the ions' polarisation beyond it. The motion and its forces are only those within the cell. By the forces that set off that motion, the phonons' mean energy is 67 meV, and so the Huang–Rhys factor is 13. That makes the band 0.58 eV wide at half its height in the cold, and 0.63 eV at 300 K. The two states' parabolas cross 0.19 eV up, which is the classical barrier to capture without light. Any error in HSE06's gap passes into these energies.", "At a charge of +4, +2, −2 and −3 at least one starting structure didn't settle, or moved atoms too far out for this cell, and is left out. Where Fe has a partly filled d or f shell, its levels are less sure, since r²SCAN misplaces such a shell. The spin isn't settled, since with two unpaired electrons the charge of 0 lies only about 0.01 eV higher than with four. At a charge of +2 a state with two unpaired electrons lay lowest in PBEsol, but had some of its charge in a band. So the one that was kept, with no unpaired electrons, may be an excited state, and that charge more stable than it seems.", "The chemical potentials rest on energies at 0 K in r²SCAN, by our DFT code, of the elements, the host and any competing phases, each relaxed within its symmetry and searched for lower magnetic states in small cells. Those phases were picked from lists of known and predicted crystals by earlier calculations and learned potentials' estimates, so one may have been missed. Unmeasured cells that seem to be only the host with a little of the guest weren't counted."], "on HSE06": ["The defect's levels aren't settled, since at a charge of −2 a run didn't finish or didn't settle. The study goes on without counting those runs of the defect, so none of the numbers below is settled. That leaves no calculated state at a charge of −2, though one there may be stable. It may lie far lower, so any formation energy below may be far too high, and any charge beyond those that were calculated is a guess.", "Our DFT code then relaxed the perfect cell and 16 of the defect's structures in HSE06, on the same lattice. The perfect cell's atoms moved by up to 0.02 Å, which gained 0.13 eV, and the defect's structures were given the same moves beforehand. The valence-band top and the gap of 3.31 eV are HSE06's by our DFT code for the crystal's own cell, whose atoms were relaxed likewise, but on a k-mesh and with its symmetry kept. That widened the gap by 0.04 eV.", "At each structure's end our DFT code searched for a lower electronic state, with the net spin free. The atoms were held in that search, so it can miss a state that is lower only once they have moved. At a charge of +4 the state that counts is that search's, with four unpaired electrons, and lies 2.51 eV below the state with no net spin from which the search began, which is part of its gain on relaxing. At a charge of +3 the state that counts is that search's, with three unpaired electrons, and lies 0.74 eV below the state with one unpaired electron from which the search began, which is part of its gain on relaxing.", "At a charge of +4 the defect was also relaxed from the structure and spin that it has in DD-RSH-CAM, which gave no clearly lower state that it holds tightly. At a charge of +3 the defect was also relaxed from the structure and spin that it has in DD-RSH-CAM, which gave no clearly lower state that it holds tightly. At a charge of +2 the defect was also relaxed from the structure and spin that it has in DD-RSH-CAM, which gave the state that counts, whose gain on relaxing is from there. At a charge of +1 the defect was also relaxed from the structure and spin that it has in DD-RSH-CAM, which gave no clearly lower state that it holds tightly. At a charge of 0 the defect was also relaxed from the structure and spin that it has in DD-RSH-CAM, which gave no clearly lower state that it holds tightly.", "As the Fermi level rises through the gap, the defect's charge goes from +2 to +1, then 0, then −1. (+2/+1) lies 0.14 eV above the valence-band top and 3.17 eV below the conduction-band bottom. (+1/0) lies 0.89 eV above the valence-band top and 2.42 eV below the conduction-band bottom. (0/−1) lies 1.39 eV above the valence-band top and 1.92 eV below the conduction-band bottom.", "Counting from the valence-band top, the study from r²SCAN's energies, in HSE06's gap of 3.27 eV on r²SCAN's structure, has (+1/0) at 1.52 eV; (0/−1) at 1.97 eV.", "At a charge of −1, with five unpaired electrons and 85% of the atoms' spin on one Fe, it has 6 O at 1.96 to 2.14 Å, where Sn had 6 O at 2.02 to 2.10 Å. At a charge of 0, with four unpaired electrons and 89% of the atoms' spin on one Fe, it has 6 O at 1.84 to 2.09 Å, where Sn had 6 O at 2.02 to 2.10 Å. At a charge of +1, with three unpaired electrons and 91% of the atoms' spin on one Fe, it has 6 O at 1.81 to 1.95 Å, where Sn had 6 O at 2.02 to 2.10 Å. At a charge of +2, with four unpaired electrons and 74% of the atoms' spin on one Fe, it has 6 O at 1.90 to 2.17 Å, where Sn had 6 O at 2.02 to 2.10 Å, and lies 0.4 Å off the site, and 2 O atoms have moved 0.9 Å off their sites, and two O have formed a bond of 1.31 Å.", "In HSE06 some of the charge is in a band at a charge of −4, so that state is left out.", "The defect's own relaxation in HSE06 gained 2.60 eV at +4, 0.94 eV at +3, 0.02 eV at +2, 0.03 eV at +1, 0.02 eV at 0 and 0.02 eV at −1.", "At a charge of 0 the defect can capture an electron from the conduction-band bottom, which frees 1.92 eV. Its luminescence isn't settled, since its levels aren't, so these numbers are only for information. The atoms then move, by 2.0 amu^½ Å in mass-weighted distance, and give 1.17 eV to phonons, so the emission peaks at 0.76 eV. Of that relaxation, 0.29 eV is the correction for the cell's size, mostly for the ions' polarisation beyond it. The motion and its forces are only those within the cell. By the forces that set off that motion, the phonons' mean energy is 73 meV, and so the Huang–Rhys factor is 16. That makes the band 0.69 eV wide at half its height in the cold, and 0.73 eV at 300 K. The two states' parabolas cross 0.12 eV up, which is the classical barrier to capture without light. Any error in HSE06's gap passes into these energies.", "At a charge of +4, +2, −2 and −3 at least one starting structure didn't settle, or moved atoms too far out for this cell, and is left out. Where Fe has a partly filled d or f shell, its levels are less sure, since its starting structures and spins come from semilocal functionals, and a hybrid too can misplace such a shell. That near the valence-band top, and at so high a charge, (+2/+1) may not lie in the gap at all, given the error of the correction for the cell's size.", "These further numbers aren't settled. States at a charge of +4 and +2 aren't counted, since a carrier is held only weakly or loosely, and a distortion that wasn't calculated might trap it. If they are counted, then by HSE06's own states, at +4, +3, +2, +1, 0, −1 and −4, the uncounted state at a charge of +2 misses being stable by 0.12 eV, and the uncounted state at a charge of +4 misses being stable by 0.40 eV. The energy of so spread a hole depends on the cell. At its one k-point, the perfect crystal's highest filled level lies 0.04 eV below the valence-band top, and the hole gains up to 0.10 eV by exchange with itself."], "on DD-RSH-CAM": ["The defect's levels aren't settled, since at a charge of −2 a run didn't finish or didn't settle. The study goes on without counting those runs of the defect, so none of the numbers below is settled. That leaves no calculated state at a charge of −2, though one there may be stable. It may lie far lower, so any formation energy below may be far too high, and any charge beyond those that were calculated is a guess.", "Our DFT code then relaxed the perfect cell and 14 of the defect's structures in DD-RSH-CAM, on the same lattice. The perfect cell's atoms moved by up to 0.04 Å, which gained 0.55 eV, and the defect's structures were given the same moves beforehand. The valence-band top and the gap of 4.78 eV are DD-RSH-CAM's by our DFT code for the crystal's own cell, whose atoms were relaxed likewise, but on a k-mesh and with its symmetry kept. That widened the gap by 0.08 eV. DD-RSH-CAM's share of exact exchange falls from 100% at short range to 24% at long range, which is the inverse of the crystal's electronic permittivity, and is half way between at 0.3 Å.", "At each structure's end our DFT code searched for a lower electronic state, with the net spin free. The atoms were held in that search, so it can miss a state that is lower only once they have moved. At a charge of +4 the state that counts is that search's, with eight unpaired electrons, and lies 0.10 eV below the state with two unpaired electrons from which the search began, which is part of its gain on relaxing. At a charge of +3 the state that counts is that search's, with three unpaired electrons, and lies 1.94 eV below the state with one unpaired electron from which the search began, which is part of its gain on relaxing. At a charge of +2 the state that counts is that search's, with four unpaired electrons, and lies 3.97 eV below the state with no net spin from which the search began, which is part of its gain on relaxing. At a charge of +1 the state that counts is that search's, with seven unpaired electrons, and lies 0.10 eV below the state with three unpaired electrons from which the search began, which is part of its gain on relaxing. At a charge of 0 the state that counts is that search's, with six unpaired electrons, and lies 0.03 eV below the state with four unpaired electrons from which the search began, which is part of its gain on relaxing.", "At a charge of +3 the defect was also relaxed from the structure and spin that it has in HSE06, which gave no clearly lower state that it holds tightly. At a charge of +1 the defect was also relaxed from the structure and spin that it has in HSE06, which gave no clearly lower state that it holds tightly. At a charge of 0 the defect was also relaxed from the structure and spin that it has in HSE06, which gave no clearly lower state that it holds tightly.", "As the Fermi level rises through the gap, the defect's charge goes from +4 to +2, then 0, then −1. (+4/+2) lies 0.83 eV above the valence-band top and 3.95 eV below the conduction-band bottom. It takes more than one electron at once (negative U), and there the charge +3 lies 0.19 eV higher. (+2/0) lies 1.83 eV above the valence-band top and 2.95 eV below the conduction-band bottom. It takes more than one electron at once (negative U), and there the charge +1 lies 0.14 eV higher. (0/−1) lies 2.00 eV above the valence-band top and 2.78 eV below the conduction-band bottom.", "Counting from the valence-band top, the study from r²SCAN's energies, in HSE06's gap of 3.3 eV, has (+1/0) at 1.52 eV; (0/−1) at 1.97 eV. That puts (+1/0) 1.75 eV and (0/−1) 1.30 eV below HSE06's conduction-band bottom.", "At a charge of −1, with five unpaired electrons and 88% of the atoms' spin on one Fe, it has 6 O at 1.96 to 2.12 Å, where Sn had 6 O at 2.01 to 2.09 Å. At a charge of 0, with six unpaired electrons and 74% of the atoms' spin on one Fe, it has 6 O at 1.95 to 2.12 Å, where Sn had 6 O at 2.01 to 2.09 Å. At a charge of +2, with four unpaired electrons and 76% of the atoms' spin on one Fe, it has 6 O at 1.90 to 2.15 Å, where Sn had 6 O at 2.01 to 2.09 Å, and lies 0.4 Å off the site, and 2 O atoms have moved 0.9 Å off their sites, and two O have formed a bond of 1.29 Å. At a charge of +4, with eight unpaired electrons and 44% of the atoms' spin on one Fe, it has 6 O at 1.98 to 2.11 Å, where Sn had 6 O at 2.01 to 2.09 Å.", "In DD-RSH-CAM some of the charge is in a band at a charge of −4, so that state is left out.", "The defect's own relaxation in DD-RSH-CAM gained 3.46 eV at +4, 3.13 eV at +3, 7.19 eV at +2, 1.19 eV at +1, 0.55 eV at 0 and 0.03 eV at −1.", "At a charge of 0 the defect can capture an electron from the conduction-band bottom, which frees 2.78 eV. Its luminescence isn't settled, since its levels aren't, so these numbers are only for information. The atoms then move, by 3.4 amu^½ Å in mass-weighted distance, and give 1.57 eV to phonons, so the emission peaks at 1.21 eV. Of that relaxation, 0.30 eV is the correction for the cell's size, mostly for the ions' polarisation beyond it. The motion and its forces are only those within the cell. By the forces that set off that motion, the phonons' mean energy is 45 meV, and so the Huang–Rhys factor is 35. That makes the band 0.63 eV wide at half its height in the cold, and 0.75 eV at 300 K. The two states' parabolas cross 0.23 eV up, which is the classical barrier to capture without light. Any error in DD-RSH-CAM's gap passes into these energies.", "At a charge of +4, +2, −2 and −3 at least one starting structure didn't settle, or moved atoms too far out for this cell, and is left out. Where Fe has a partly filled d or f shell, its levels are less sure, since its starting structures and spins come from semilocal functionals, and a hybrid too can misplace such a shell.", "No charge more positive than +4 was calculated, though it may reach one, so a level may be missing, and the formation energy too high."]}, "run_times": ["HSE06 single point, with a search for lower states, in our DFT code (112 atoms): 18 s on one H100.", "HSE06 relaxation, with a search for lower states, in our DFT code (112 atoms): 21 s on one H200.", "HSE06 band edges of the host in our DFT code (28 atoms): 30 s on 16 vCPUs (AMD EPYC).", "HSE06 relaxation of the host's own cell in our DFT code (28 atoms): 87 s on 8 vCPUs (AMD EPYC).", "HSE06 band edges of the host in our DFT code (28 atoms): 61 s on 8 vCPUs (AMD EPYC).", "HSE06 relaxation, with a search for lower states, in our DFT code, 16 runs (112 atoms): 873 to 10,740 s each on 16 vCPUs (AMD EPYC, Intel Xeon).", "DD-RSH-CAM single point, with a search for lower states, in our DFT code, 2 runs (112 atoms): 419 to 722 s each on 16 vCPUs (AMD EPYC, Intel Xeon).", "DD-RSH-CAM relaxation, with a search for lower states, in our DFT code, 16 runs (112 atoms): 544 to 29,120 s each on 16 vCPUs (AMD EPYC, Intel Xeon).", "DD-RSH-CAM band edges of the host in our DFT code (28 atoms): 41 s on 16 vCPUs (AMD EPYC).", "DD-RSH-CAM relaxation of the host's own cell in our DFT code (28 atoms): 169 s on 8 vCPUs (Intel Xeon).", "DD-RSH-CAM band edges of the host in our DFT code (28 atoms): 123 s on 8 vCPUs (AMD EPYC).", "HSE06 single point, with a search for lower states, in our DFT code (112 atoms): 927 s on 16 vCPUs (Intel Xeon)."]}